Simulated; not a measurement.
{"material": "amorphous Al₈₈La₁₂ oxide", "family": "amorphous high-κ oxides", "design": {"base": "Al", "second": "La", "second_percent": 12, "third": null, "third_percent": 0, "fourth": null, "fourth_percent": 0, "nitrogen": 0}, "nominal_atomic_percent": {"Al": 35.2, "La": 4.8, "O": 60.0}, "method": "One cell of this glass, which learned potentials quenched from the melt and DFT then relaxed. One cell's values scatter about the glass's. Springs kept the hot anions from pairing. So fast a quench leaves more disorder than a real glass has, and the composition may really crystallise or unmix. VASP then calculated the cells in r²SCAN+rVV10 at one k-point, without spin. A cell counts as relaxed if no force is over 0.15 eV/Å. A learned potential proposes how the ions follow a strain or a field, and directions in which it slides are pinned. That can leave one cell's modulus a fifth too high. The moduli are Voigt's averages, an upper bound. Neighbours are counted within 1.32 times the cation's usual distance to its three nearest anions, and their means are over the cations. The mean bond length averages each kind of bond's median. The formation energy is from the elements' crystals and molecules, whose runs had their own cutoff and k-meshes, with no correction. ε∞ and the Born charges are plain r²SCAN's. The spectrum is VASP's r²SCAN+U, with a U of 3 eV on La's 4f shell, in Dudarev's form. It is of independent electrons on a 2×2×2 mesh, with the empty bands raised by HSE06's shift from r²SCAN+U's levels. Tauc's line is fitted where α is 30,000 to 200,000 per cm, and no gap is given where it ends well below the cells' lowest transitions. The index is at 633 nm, from ε∞ in a finite field, with that spectrum's dispersion.", "check_against_measurements": {"summary": "Against measurements on dense films and bulk glasses of oxides and oxynitrides, this method's mean error, and its root-mean-square error in a change, were: density 1% low and 5% (45 cases); Young's modulus 18% low and 21% (29 cases); index 1% high and 3% (34 cases); dielectric constant κ 3% low and 37% (76 cases); Tauc gap 13% low and 23% (31 cases, and 1 with no value). Over amorphous materials of all sorts, they were 1% high and 2% for 50 bond lengths, and 1% high and 13% for 53 coordination numbers. No formation energy or thermal conductivity was compared. Those cases had no U on La, so the Tauc gap and the index with it haven't been compared with measurements.", "properties": {"density": {"bar": "met", "least_change_taken_as_resolved": "12%"}, "Young's modulus": {"bar": "missed, with an error in a change of 21% (23% among films), against a bar of 11% and 64% for predicting no change", "least_change_taken_as_resolved": "26%"}, "refractive index": {"bar": "missed, with an error in a change of 4.1% among films, against a bar of 3.5% and 19% for predicting no change", "least_change_taken_as_resolved": "7%"}, "dielectric constant κ": {"bar": "missed, with an error in a change of 37% (45% among films), against a bar of 15% and 90% for predicting no change", "least_change_taken_as_resolved": "57%"}, "Tauc gap": {"bar": "missed, with an error in a change of 23%, against a bar of 9% and 39% for predicting no change", "least_change_taken_as_resolved": "26%"}, "mean bond length": {"bar": "missed, with an error in a change of 2.7% among films, against a bar of 2% and 22% for predicting no change", "least_change_taken_as_resolved": "4%"}, "mean coordination number": {"bar": "missed, with an error in a change of 13% (15% among films), against a bar of 10% and 69% for predicting no change", "least_change_taken_as_resolved": "17%"}}}, "atoms_in_the_cell": {"Al": 35, "La": 5, "O": 60}, "density_g_per_cm3": 3.645, "youngs_modulus_gpa": 135.902, "mean_coordination": 4.825, "mean_bond_length_angstrom": 1.93, "formation_energy_ev_per_atom": -3.301, "static_dielectric_constant": 9.266, "refractive_index": 1.723, "tauc_gap_ev": 5.724, "bulk_modulus_gpa": 108.752, "shear_modulus_gpa": 52.605, "electronic_dielectric_constant": 2.917, "hse06_gap_between_levels_at_gamma_ev": 5.38, "failures": [], "structure_from_the_learned_potential": {"cubic_cell_side_angstrom": 10.58, "positions_angstrom": {"Al": [[7.019, 9.756, 5.046], [7.658, 5.276, 7.83], [9.728, 1.929, 6.136], [8.016, 4.384, 4.742], [9.97, 5.441, 2.82], [7.969, 1.996, 3.601], [1.386, 6.268, 8.077], [8.609, 7.264, 5.76], [10.56, 5.064, 6.022], [0.21, 8.35, 1.919], [5.181, 3.949, 3.295], [5.569, 3.42, 6.348], [4.588, 8.168, 9.673], [6.412, 0.206, 10.342], [2.924, 10.07, 2.17], [1.779, 9.592, 8.281], [9.636, 0.875, 9.174], [10.032, 8.775, 9.501], [1.742, 0.045, 5.251], [3.273, 0.366, 10.123], [2.491, 4.918, 10.012], [6.169, 9.135, 2.217], [7.08, 6.685, 2.978], [0.931, 7.553, 4.585], [7.425, 2.124, 8.174], [8.305, 7.23, 0.321], [6.887, 8.384, 8.127], [9.707, 10.012, 4.348], [4.727, 2.808, 0.364], [6.011, 5.47, 10.151], [3.181, 5.472, 5.327], [8.815, 0.118, 1.52], [4.573, 5.902, 7.606], [10.051, 3.825, 8.444], [4.201, 1.238, 4.694]], "La": [[2.471, 2.732, 7.678], [4.387, 8.664, 5.889], [2.01, 3.137, 2.155], [8.507, 3.641, 0.652], [3.54, 6.777, 2.269]], "O": [[8.857, 1.284, 7.507], [8.861, 1.775, 2.091], [7.129, 3.57, 3.301], [8.031, 0.334, 4.126], [7.609, 6.983, 7.183], [5.079, 7.628, 8.064], [9.549, 5.298, 7.476], [10.295, 2.471, 9.587], [7.902, 6.206, 4.497], [8.323, 8.332, 9.307], [2.402, 0.738, 8.681], [4.468, 9.226, 1.875], [9.684, 9.589, 2.577], [6.088, 3.872, 0.274], [4.029, 4.243, 6.717], [7.02, 10.472, 1.416], [5.891, 5.135, 8.432], [10.554, 4.13, 1.833], [3.154, 9.195, 9.63], [4.85, 6.708, 0.08], [10.034, 7.743, 0.453], [3.309, 4.55, 3.81], [4.56, 6.414, 5.915], [4.901, 1.129, 10.353], [2.393, 5.241, 1.105], [1.895, 8.702, 1.861], [7.737, 5.845, 9.986], [0.076, 0.826, 5.167], [7.658, 1.251, 9.704], [3.078, 5.992, 8.687], [7.056, 7.793, 1.473], [2.303, 9.498, 6.592], [10.358, 6.889, 5.722], [0.925, 4.817, 9.094], [2.882, 0.289, 3.753], [8.676, 8.926, 5.289], [4.407, 2.889, 2.081], [0.07, 10.135, 8.458], [5.862, 2.169, 7.494], [6.537, 9.418, 6.732], [8.196, 3.673, 8.634], [7.029, 4.429, 6.232], [3.305, 3.359, 10.021], [8.552, 2.664, 5.111], [5.973, 9.293, 9.59], [0.783, 9.258, 4.47], [2.541, 0.802, 1.069], [9.634, 10.359, 0.029], [0.164, 3.225, 6.814], [0.259, 6.952, 3.03], [2.594, 7.073, 4.543], [5.13, 2.769, 4.724], [6.444, 8.41, 3.821], [5.6, 5.675, 2.898], [2.845, 1.441, 5.839], [9.893, 4.644, 4.435], [5.396, 10.579, 4.742], [8.478, 5.87, 1.961], [1.686, 5.411, 6.464], [0.901, 7.863, 8.598]]}}, "structure_relaxed_by_dft": {"cubic_cell_side_angstrom": 10.579, "positions_angstrom": {"Al": [[7.029, 9.762, 5.048], [7.652, 5.278, 7.84], [9.72, 1.925, 6.135], [8.006, 4.383, 4.745], [9.964, 5.445, 2.825], [7.973, 1.999, 3.598], [1.372, 6.27, 8.067], [8.61, 7.262, 5.77], [10.559, 5.057, 6.019], [0.211, 8.343, 1.92], [5.171, 3.949, 3.295], [5.572, 3.415, 6.351], [4.592, 8.175, 9.675], [6.407, 0.212, 10.346], [2.929, 10.064, 2.168], [1.779, 9.591, 8.271], [9.641, 0.874, 9.177], [10.037, 8.776, 9.495], [1.744, 0.039, 5.247], [3.269, 0.372, 10.109], [2.488, 4.926, 10.005], [6.172, 9.135, 2.22], [7.079, 6.684, 2.983], [0.932, 7.553, 4.594], [7.422, 2.123, 8.186], [8.304, 7.236, 0.316], [6.894, 8.389, 8.13], [9.71, 10.008, 4.348], [4.724, 2.808, 0.364], [6.012, 5.467, 10.157], [3.18, 5.469, 5.326], [8.813, 0.113, 1.516], [4.574, 5.909, 7.612], [10.048, 3.821, 8.44], [4.202, 1.24, 4.692]], "La": [[2.468, 2.751, 7.669], [4.409, 8.668, 5.879], [1.991, 3.122, 2.149], [8.509, 3.641, 0.656], [3.53, 6.774, 2.268]], "O": [[8.856, 1.288, 7.515], [8.856, 1.771, 2.085], [7.121, 3.566, 3.301], [8.043, 0.338, 4.129], [7.606, 6.981, 7.19], [5.093, 7.627, 8.071], [9.54, 5.29, 7.466], [10.292, 2.476, 9.587], [7.905, 6.207, 4.503], [8.323, 8.332, 9.304], [2.395, 0.748, 8.67], [4.471, 9.223, 1.869], [9.684, 9.586, 2.576], [6.086, 3.873, 0.284], [4.037, 4.247, 6.713], [7.017, 10.471, 1.417], [5.887, 5.13, 8.438], [10.549, 4.131, 1.842], [3.156, 9.2, 9.617], [4.848, 6.708, 0.076], [10.033, 7.738, 0.453], [3.312, 4.543, 3.81], [4.55, 6.419, 5.922], [4.894, 1.131, 10.354], [2.383, 5.243, 1.1], [1.896, 8.699, 1.863], [7.738, 5.849, 9.976], [0.076, 0.821, 5.172], [7.658, 1.258, 9.719], [3.07, 5.997, 8.675], [7.068, 7.796, 1.482], [2.317, 9.496, 6.584], [10.361, 6.887, 5.733], [0.922, 4.816, 9.086], [2.898, 0.263, 3.76], [8.679, 8.918, 5.283], [4.405, 2.875, 2.084], [0.073, 10.14, 8.45], [5.865, 2.158, 7.489], [6.55, 9.422, 6.733], [8.193, 3.674, 8.636], [7.026, 4.428, 6.237], [3.311, 3.368, 10.01], [8.553, 2.668, 5.109], [5.977, 9.296, 9.594], [0.784, 9.255, 4.469], [2.54, 0.798, 1.066], [9.636, 10.353, 0.026], [0.16, 3.219, 6.81], [0.255, 6.952, 3.038], [2.592, 7.065, 4.538], [5.126, 2.774, 4.728], [6.44, 8.403, 3.825], [5.593, 5.677, 2.908], [2.836, 1.456, 5.823], [9.888, 4.647, 4.435], [5.408, 0.006, 4.735], [8.471, 5.859, 1.966], [1.689, 5.397, 6.459], [0.901, 7.866, 8.598]]}}, "run_times": ["melt and quench on the learned potential PET-MAD-S 1.6 (with VASP's single points, to correct its pressure), 6 runs (100 atoms): 5,329 to 7,285 s each on 4 vCPUs (AMD EPYC).", "r²SCAN+rVV10 relaxation in VASP, 6 runs (100 atoms): 277 to 762 s each on 16 vCPUs (AMD EPYC, Intel Xeon).", "r²SCAN response to a field in VASP, 4 runs (100 atoms): 789 to 1,455 s each on 16 vCPUs (AMD EPYC, Intel Xeon).", "r²SCAN+rVV10 force constants in VASP, 4 runs (100 atoms): 581 to 1,148 s each on 16 vCPUs (AMD EPYC, Intel Xeon).", "r²SCAN+rVV10 elastic constants in VASP, 6 runs (100 atoms): 857 to 1,275 s each on 16 vCPUs (AMD EPYC, Intel Xeon).", "HSE06 levels in VASP, 4 runs (100 atoms): 142 to 311 s each on 16 vCPUs (AMD EPYC, Intel Xeon).", "r²SCAN+U levels in VASP, 4 runs (100 atoms): 128 to 319 s each on 4 vCPUs (AMD EPYC, Intel Xeon).", "r²SCAN+U optical spectrum in VASP, 4 runs (100 atoms): 445 to 734 s each on 16 vCPUs (AMD EPYC)."]}